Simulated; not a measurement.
{"formula": "Ba3Mg4In4", "space_group": "Immm", "property": "relaxed structure and formation energy", "method": {"name": "r²SCAN", "program": "dft", "known_error": "On alloys and other crystals with few anions or none in our tests, it missed measured formation enthalpies by 0.05 eV per atom and volumes by 1.5% on average. Its competing phases and elements may have used any of our builds. Put on one zero, their energies agreed within 0.13 meV per atom in nine of ten, but about one magnetic run in fifty ended in another state."}, "notes": ["A learned potential took the relaxation's first steps, and DFT finished it. No distortion of lower symmetry was looked for, except any that an order of spins or orbitals brings, so the crystal may be unstable against one.", "The hull is built from a list of measured and predicted phases of these elements, in the same method. Most of those were relaxed by a learned potential and then loosely by DFT, which in a few left the potential's cell as it was.", "The states at the Fermi level are averaged over about 0.1 eV.", "A label such as Ba1 counts that element's sites, in the structure's order.", "The formation energy is relative to bcc Ba, hcp Mg and tetragonal In.", "Our list of phases has no other structure of this formula, so none was compared."], "caution": "Some of these results are doubtful; see the notes after them.", "values": {"formation_energy_eV_per_atom": -0.395, "energy_above_hull_meV_per_atom": 36, "cohesive_energy_eV_per_atom": 2.45, "band_gap_eV": 0.0, "states_at_fermi_level_per_eV_per_atom": 0.5, "unenhanced_sommerfeld_coefficient_mJ_per_K2_per_mol_of_atoms": 1.18, "density_g_per_cm3": 4.58, "volume_Å3_per_atom": 31.9, "magnetic_order": "antiferromagnetic", "kind_of_order_is_decided_in_this_method": true, "net_moment_μB_per_formula_unit": 0.0, "dimensions_of_bonding": 3, "is_polar": false, "nearest_neighbours_Å": {"In–In": 2.96, "Mg–In": 3.07, "Ba–In": 3.63}, "neighbours": {"Ba1": "6 In (4 at 3.63 and 2 at 3.68 Å) and 8 Mg at 4.15 Å", "Ba2": "6 In (2 at 3.63 and 4 at 3.67 Å), 6 Mg (4 at 3.65 and 2 at 3.72 Å) and 1 Ba at 4.39 Å [2 more In at 4.34 Å]", "Mg": "4 In (2 at 3.07, 1 at 3.09 and 1 at 3.16 Å), 1 Mg at 3.08 Å and 5 Ba (2 at 3.65, 1 at 3.72 and 2 at 4.15 Å) [2 more Mg at 3.82 Å]", "In1": "1 In at 2.96 Å, 2 Mg at 3.09 Å and 6 Ba (2 at 3.63 and 4 at 3.67 Å)", "In2": "6 Mg (4 at 3.07 and 2 at 3.16 Å) and 3 Ba (2 at 3.63 and 1 at 3.68 Å)"}, "lowest_mixture_of_other_formulas": [{"formula": "BaMgIn", "space_group": "P4/nmm", "share_of_atoms": 0.545, "formation_energy_eV_per_atom": -0.439, "structure_is_from": "Alexandria"}, {"formula": "BaMg2In2", "space_group": "I4/mmm", "share_of_atoms": 0.455, "formation_energy_eV_per_atom": -0.421, "structure_is_from": "the Materials Project"}], "energy_above_that_mixture_meV_per_atom": 36}, "structure": {"cell": {"a": 5.074, "b": 8.151, "c": 16.967}, "sites": [["Ba", "2a", 0, 0, 0], ["Ba", "4j", 0.5, 0, 0.3705], ["Mg", "8l", 0, 0.3108, 0.3288], ["In", "4h", 0, 0.1813, 0.5], ["In", "4i", 0, 0, 0.2171]], "relaxed_in": "r²SCAN", "before_relaxation": {"source": "a calculated one from the Alexandria database", "space_group": "Immm", "cell": {"a": 5.129, "b": 8.105, "c": 17.039}, "sites": [["Ba", "2a", 0, 0, 0], ["Ba", "4j", 0.5, 0, 0.3687], ["Mg", "8l", 0, 0.3098, 0.3306], ["In", "4h", 0, 0.1812, 0.5], ["In", "4i", 0, 0, 0.2172]]}}, "notes_on_the_results": {"notes": ["The relaxed crystal is itself among the listed phases, one from Alexandria.", "Only some starts reach its moments, and DFT often gives such a metal moments that the real one lacks, so this one's may not be real."]}, "run_times": {"relaxation_and_ground_state": ["The learned potential PET-MAD, first guess at the structure, which DFT may not use (11 atoms): 18 s on 4 vCPUs (AMD EPYC).", "r²SCAN single point, 6 runs (11 atoms): from 11 s (120 k-points, light settings) to 33 s (120 k-points, spin-polarised, light settings) on 4 vCPUs (AMD EPYC), summing to 2.2 min.", "r²SCAN single point, 7 runs (spin-polarised): from 12 s (11 atoms, 128 k-points, light settings) to 38 s (22 atoms, 5×5×5 k-mesh) on 16 vCPUs (AMD EPYC), summing to 2.4 min.", "r²SCAN relaxation, 3 runs: from 12 s (11 atoms, 135 k-points, 5 steps) to 64 s (22 atoms, 5×5×5 k-mesh, spin-polarised, 4 steps) on 16 vCPUs (AMD EPYC), summing to 98 s.", "r²SCAN single point with band energies (22 atoms, 5×5×5 k-mesh, bands at 136 k-points, spin-polarised): 1.9 min on 16 vCPUs (AMD EPYC).", "Together these used 1.7 vCPU-hours."]}}